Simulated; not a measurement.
{"formula": "Fr6OTe2", "space_group": "P-3m1", "property": "electric field gradients and quadrupole couplings", "method": {"name": "r²SCAN+rVV10", "program": "dft", "known_error": "In our tests on 74 crystals, 83 quadrupole couplings of various elements lay typically 10% from the measured ones, and within 25% four times in five, though small ones can be far off."}, "notes": ["The gradients are for atoms at rest. Vzz is the tensor's principal value of largest size. A coupling is the size of eQVzz/h, for the isotope's tabulated quadrupole moment Q (Stone, IAEA, INDC(NDS)-0833, 2021).", "Spin–orbit coupling is left out, which can move the gradients at and beside Te. In our tests it moved some heavy elements' by next to nothing, and Bi's in Bi₂Se₃ by over half.", "We haven't compared a gradient at Fr with measurement, so the known error doesn't cover it.", "The remaining notes are on the crystal's structure and ground state.", "Nearly all the compounds of Fr from which the hull is built are copies of like elements' compounds, so a missing competing phase is likelier than usual.", "The gap in r²SCAN+rVV10 is typically 20 to 30% too narrow, by our tests."], "caution": "Some of these results are doubtful; see the notes after them.", "values": {"sites": {"Fr": {"Vzz_1e21_V_per_m2": 24.5, "asymmetry": 0.98}, "O": {"Vzz_1e21_V_per_m2": 1.28, "asymmetry": 0.0, "Vzz_axis": "along c", "isotope": "17O", "quadrupole_coupling_size_MHz": 0.794, "highest_NQR_line_MHz": 0.238}, "Te": {"Vzz_1e21_V_per_m2": -0.8, "asymmetry": 0.0}}}, "structure": {"cell": {"a": 8.283, "c": 6.658}, "sites": [["Fr", "6i", 0.17, 0.83, 0.2368], ["O", "1a", 0, 0, 0], ["Te", "2d", "1/3", "2/3", 0.762]], "relaxed_in": "r²SCAN+rVV10", "starting_structure": "a guess, made by putting other elements into another crystal's structure, with its cell estimated from like compounds, by learned potentials and a fit to DFT's volumes"}, "ground_state": {"method": "r²SCAN+rVV10", "program": "dft", "energy_above_hull_meV_per_atom": 0, "magnetic_order": "none"}, "notes_on_the_results": {"notes": ["By Löwdin's projections, O's p orbital along the axis of Vzz holds 1.80 electrons, and the two across it 1.82 each on average. These counts move charge from anions to cations, so they compare only between sites with like neighbours, and to about 0.03 electron. In our tests an imbalance of under 0.2 electron followed the gradient poorly.", "Where the asymmetry is near 1, Vzz's sign and axis say little."]}, "run_times": {"this_property": ["r²SCAN+rVV10 single point with electric field gradients (9 atoms, 150 k-points): 57 s on 4 vCPUs (Intel Xeon).", "r²SCAN+rVV10 single point (9 atoms, 150 k-points): 61 s on 4 vCPUs (Intel Xeon).", "Together these used 7.9 vCPU-minutes."]}}